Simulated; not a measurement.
{"formula": "C12H15ClN4O7", "space_group": "P-1", "property": "band gap", "method": {"name": "HSE06, without phonons or spin–orbit coupling, but for the values that name the coupling", "program": "dft", "known_error": ""}, "notes": ["Coordinates of k are in the reciprocal axes of the conventional cell."], "values": {"band_gap_eV": 2.28, "gap_type": "direct", "valence_top_at": "zone-boundary point k = (0.5, 0, 0)", "conduction_bottom_at": "zone-boundary point k = (0.5, 0, 0)", "least_direct_gap_eV": 2.28, "band_gap_with_spin_orbit_eV": 2.29}, "structure": {"cell": {"a": 7.246, "b": 9.619, "c": 10.401, "alpha": 92.64, "beta": 92.53, "gamma": 94.96}, "sites": [["C", "2i", 0.0006, 0.3213, 0.2933], ["C", "2i", 0.0604, 0.4545, 0.3431], ["C", "2i", 0.1745, 0.7014, 0.767], ["C", "2i", 0.2061, 0.4576, 0.7263], ["C", "2i", 0.2369, 0.8499, 0.809], ["C", "2i", 0.2373, 0.0325, 0.9785], ["C", "2i", 0.2477, 0.4789, 0.41], ["C", "2i", 0.2814, 0.5883, 0.7785], ["C", "2i", 0.3112, 0.333, 0.7363], ["C", "2i", 0.4291, 0.5275, 0.1436], ["C", "2i", 0.4677, 0.6033, 0.8434], ["C", "2i", 0.4865, 0.3461, 0.7996], ["H", "2i", 0.0782, 0.6222, 0.0673], ["H", "2i", 0.0892, 0.2367, 0.3009], ["H", "2i", 0.1158, 0.3718, 1.005], ["H", "2i", 0.1044, 0.2116, 0.6374], ["H", "2i", 0.1173, 0.8186, 0.9766], ["H", "2i", 0.1767, 0.8891, 0.5551], ["H", "2i", 0.1598, 0.1077, 0.9284], ["H", "2i", 0.2009, 0.9477, 0.4221], ["H", "2i", 0.2047, 0.0364, 0.0797], ["H", "2i", 0.2201, 0.6889, 0.4426], ["H", "2i", 0.2901, 0.1228, 0.696], ["H", "2i", 0.3261, 0.188, 0.3833], ["H", "2i", 0.3846, 0.0628, 0.9717], ["H", "2i", 0.4283, 0.6236, 0.5011], ["H", "2i", 0.4448, 0.0809, 0.3208], ["O", "2i", 0.0183, 0.3165, 0.9529], ["O", "2i", 0.1364, 0.8702, 0.4653], ["O", "2i", 0.2736, 0.5139, 0.0856], ["O", "2i", 0.3115, 0.9267, 0.7285], ["O", "2i", 0.3222, 0.0905, 0.3528], ["O", "2i", 0.3461, 0.379, 0.419], ["O", "2i", 0.4586, 0.2846, 0.115], ["N", "2i", 0.0407, 0.4367, 0.6656], ["N", "2i", 0.1909, 0.8913, 0.9246], ["N", "2i", 0.2325, 0.2146, 0.6832], ["N", "2i", 0.2992, 0.6071, 0.4563], ["Cl", "2i", 0.3877, 0.7977, 0.198]], "relaxed_in": "r²SCAN+rVV10", "starting_structure": "a measured one from the Crystallography Open Database"}, "ground_state": {"method": "r²SCAN+rVV10", "program": "dft", "energy_above_hull_meV_per_atom": 197, "band_gap_eV": 1.57, "magnetic_order": "none"}, "notes_on_the_results": {"notes": ["The valence bands are as high at the zone-boundary point k = (−0.5, 0.5, 0.5), to within 0.01 eV.", "The gap with spin–orbit coupling is HSE06's, plus the 0.01 eV that the coupling adds to the gap in r²SCAN on this structure."]}, "run_times": {"this_property": ["HSE06 single point with band energies (78 atoms, 12 k-points, bands at 7 k-points): 27 s on 32 vCPUs (AMD EPYC).", "r²SCAN single point, 2 runs (78 atoms): 9 s (18 k-points) and 47 s (60 k-points) on 16 vCPUs.", "r²SCAN single point with band energies, 2 runs (78 atoms, 18 k-points): 20 s (bands at 55 k-points) and 58 s (bands at 66 k-points) on 16 vCPUs.", "r²SCAN+SOC single point with band energies (78 atoms, 18 k-points, with a search for the band edges over many further k-points): 69 s on 16 vCPUs (Intel Xeon).", "Together these used 69 vCPU-minutes.", "Of these, the runs added for a study of the band edges with spin–orbit coupling (methods run: r²SCAN, r²SCAN+SOC) used 54 vCPU-minutes.", "A calculation may also rest on runs that weren't added for it."]}}